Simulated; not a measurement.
{"formula": "Ti2Ru3As2", "space_group": "R3m", "property": "point defect", "of": {"defect": "Ti vacancy", "site": ["Ti", "3a", 0, 0, 0.4889]}, "method": {"name": "r²SCAN supercell at one k-point, searched from several starting structures in PBEsol, corrected for its size, and set against HSE06's band edges", "program": "VASP 6.6.1, with our DFT code for the band edges and the permittivity, and pydefect 0.10.1 for the correction"}, "notes": ["Each charge's spin was chosen at a k-point that splits degenerate levels, and in PBEsol unless another came close there, so a higher one may be the true one."], "caution": "Some of these results are doubtful; see the notes after them.", "values": {"host_band_gap_eV": 0.89, "stable_charges": null, "transition_levels": [{"charges": "-3/-4", "above_valence_band_eV": null, "below_conduction_band_eV": null}], "formation_energy_with_fermi_level_at_valence_band_top_eV": {"-3": null, "-4": 2.61}, "formation_energy_with_fermi_level_in_mid_gap_eV": 0.83, "growth_for_these_energies": {"favours_the_defect": "most", "chemical_potentials_from_elements_at_0_K_eV": {"Ti": -1.68}, "in_equilibrium_with": ["the phases into which the crystal would decompose, in its place", "elemental Ru", "solid TiRu from the Materials Project"]}}, "structure": {"cell": {"a": 4.211, "c": 20.565}, "sites": [["Ti", "3a", 0, 0, 0], ["Ti", "3a", 0, 0, 0.4889], ["Ru", "3a", 0, 0, 0.1227], ["Ru", "3a", 0, 0, 0.6173], ["Ru", "3a", 0, 0, 0.8719], ["As", "3a", 0, 0, 0.2523], ["As", "3a", 0, 0, 0.7403]], "relaxed_in": "r²SCAN", "starting_structure": "a calculated one from the Open Quantum Materials Database"}, "ground_state": {"method": "r²SCAN", "program": "our DFT code", "energy_above_hull_meV_per_atom": 29, "magnetic_order": "none"}, "notes_on_the_results": {"notes": ["Charges from +2 to −4 were calculated, in a supercell of 77 atoms whose images lie 11.1 Å apart. There, at one mean-value k-point, away from Γ, VASP relaxed 19 defect structures with PBEsol, and then, with r²SCAN, the best at each charge that the defect held. A relaxation stops, often at its first step in the second functional, once it is predicted to gain under 4 meV more in the first or 8 meV in the second, and that gain is counted. One that runs out of steps may have up to 50 meV left. The size correction (after Kumagai and Oba) uses a static permittivity of 49 to 54 by axis. Of two sites it is on the one that is lowest at a charge of 0, by 0.30 eV in PBEsol. Its other charges were started only there, and on another site its levels may differ.", "Aligned by the mean electrostatic potential, HSE06's valence-band top lies 0.17 eV below r²SCAN's, and its conduction-band bottom 0.15 eV above r²SCAN's, whose gap is 0.56 eV with the supercell's settings. Unless it is said below, a deep level stays put while those edges move, so its depth changes by that edge's shift.", "The level (−3/−4) isn't settled: at a charge of −3, its hole might trap itself in so polar a crystal, and no distortion that would trap it was calculated. Whatever that state's energy, the charges −2 and −4 cross 0.29 eV above the valence-band top and 0.60 eV below the conduction-band bottom.", "At a charge of 0, its 7 nearest Ru (at first 2.52 to 2.64 Å away) move by up to 0.1 Å outwards and 0.3 Å inwards, and its 3 nearest As (at first 2.96 Å away) move about 0.05 Å outwards. At a charge of −1, with one unpaired electron and 53% of the atoms' spin on two Ru, its 7 nearest Ru (at first 2.52 to 2.64 Å away) move by up to 0.1 Å outwards and 0.2 Å inwards, and its 3 nearest As (at first 2.96 Å away) move by under 0.05 Å on average. At a charge of −2, with two unpaired electrons and 55% of the atoms' spin on three Ru, its 7 nearest Ru (at first 2.52 to 2.64 Å away) move by under 0.05 Å on average, and its 3 nearest As (at first 2.96 Å away) move by under 0.05 Å on average. At a charge of −4, its 7 nearest Ru (at first 2.52 to 2.64 Å away) move about 0.05 Å outwards, and its 3 nearest As (at first 2.96 Å away) move about 0.05 Å inwards.", "These energies put the crystal 29 meV per atom above its competing phases of other formulas, which is within the functional's error, so it is taken as level with them, which narrows the chemical potentials' range or fixes them.", "The following capture's numbers are only for information, and aren't settled, since the energy of one of its two charges isn't. At a charge of −1 the defect can capture an electron from the conduction-band bottom, which frees 0.67 eV. The atoms then move, by 1.9 amu^½ Å in mass-weighted distance, and give 0.11 eV to phonons, so the emission peaks at 0.56 eV. Of that relaxation, 0.03 eV is the correction for the cell's size, mostly for the ions' polarisation beyond it. The motion and its forces are only those within the cell. They relax too little within the cell for the phonons' energy to be told from noise, but by a classical estimate the band is 0.18 eV wide at half its height at 300 K. As it came, that energy is 21 meV, for a Huang–Rhys factor of 5.2, which is only for information. The two states' parabolas cross 0.72 eV up, which is the classical barrier to capture without light. Any error in HSE06's gap passes into these energies.", "The spin isn't settled, since with no unpaired electrons the charge of −2 lies only about 0.02 eV higher than with two. This method has missed carriers that trap themselves on low-spin Co in its oxides, so it may miss one on Ru here, and a level near a band edge may in truth be deeper.", "These further numbers aren't settled. A state at a charge of −3 isn't counted, since a carrier might trap itself more deeply. If it is counted, then by r²SCAN's own states, at +2, +1, 0, −1, −2, −3 and −4, (−2/−3) lies 0.27 eV above the valence-band top, and (−3/−4) lies 0.30 eV above the valence-band top.", "A separate search, for the crystal's doping limits, found this defect lower, with a formation energy at the valence-band top of 2.43 eV at a charge of −4, though perhaps on another site. So a stable charge or a level may be missing or wrong here. Whether a charge more positive than −3 is stable isn't known, since that turns on an energy that this method can't give.", "These numbers aren't settled, and are only for information. The charges that came out stable are 0, −1, −2 and −4. With the Fermi level at the valence-band top, the formation energy came out at 1.78 eV at a charge of +2, 1.68 eV at +1, 1.60 eV at 0, 1.81 eV at −1, 2.04 eV at −2 and 2.57 eV or less at −3. A bound isn't a run's energy, but that of the next charge with a weakly bound carrier added. Counted from the valence-band top, the runs put the level (0/−1) at 0.21 eV, the level (−1/−2) at 0.22 eV and the level (−2/−4) at 0.28 eV.", "With the Fermi level less than 0.24 eV below the conduction-band bottom its energy is below zero, so it would form until it had pushed the Fermi level back.", "The remaining notes are on the crystal's structure and ground state.", "At its size, the gap in r²SCAN is typically 20 to 40% too narrow, by our tests, and can be under half the real one."], "on_the_method": {"known_error": "This sort of defect wasn't checked systematically, but donors' levels deeper than 0.1 eV were 0.4 eV from measured ones on average, and anion vacancies' 0.6 eV; formation energies were 0.5 eV off for Schottky and Frenkel pairs, nearly all in halides, and a like calculation of neutral oxygen vacancies was 0.8 eV off."}}, "run_times": {"this_property": ["Our DFT code, r²SCAN single point (7 atoms, 108 k-points): 7 s on 4 vCPUs (Intel Xeon).", "Our DFT code, HSE06 single point with band energies (7 atoms, 196 k-points, bands at 2 k-points): 60 s on 16 vCPUs (Intel Xeon).", "Our DFT code, r²SCAN single point with band energies (7 atoms, 196 k-points, bands at 4 k-points): 10 s on 4 vCPUs (Intel Xeon).", "Our DFT code, r²SCAN DFPT Γ-point phonons, permittivity and Born charges with their ground state (7 atoms, 392 k-points, further k-points of its own for the field's response): 32 s on 16 vCPUs (AMD EPYC).", "pydefect, finite-size charge corrections, 25 runs: 2 to 3 s each on 4 vCPUs (AMD EPYC), summing to 59 s.", "Its runs, timed or not, include those on the perfect crystal, and any on an element, but not those behind its hull of competing phases."]}}